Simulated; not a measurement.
{"formula": "KCd4P3", "space_group": "R-3m", "property": "large polarons", "method": {"name": "r²SCAN, by Fröhlich's model and Feynman's solution of it, from the band masses, the Born charges and the vibrations at Γ", "program": "dft", "known_error": "In our tests on six simple semiconductors and halides, the electrons' coupling lay within 20% of the value that follows from measurements in five (listed by Devreese, arXiv:cond-mat/0004497) and was half of it in CuCl (whose measured phonon we took from memory), and holes, edges of d or f bands and compounds of Pb, Bi or Po weren't tested."}, "notes": ["Masses are in electron masses, at the polar phonons' energy from each band edge, and α is the Fröhlich coupling. The model leaves out short-range forces, which can trap a carrier whatever its α."], "caution": "Some of these results are doubtful; see the notes after them.", "values": {"electron_frohlich_coupling": 0.446, "electron_polaron_binding_meV": 10, "electron_polaron_mass_m_e": 0.083, "hole_frohlich_coupling": 0.947, "hole_polaron_binding_meV": 22, "hole_polaron_mass_m_e": 0.52, "mean_longitudinal_polar_phonon_meV": 23}, "structure": {"cell": {"a": 4.366, "c": 35.675}, "sites": [["K", "3a", 0, 0, 0], ["Cd", "6c", 0, 0, 0.1982], ["Cd", "6c", 0, 0, 0.409], ["P", "3b", 0, 0, 0.5], ["P", "6c", 0, 0, 0.2706]], "relaxed_in": "r²SCAN", "starting_structure": "a measured one from the Crystallography Open Database"}, "ground_state": {"method": "r²SCAN", "program": "dft", "energy_above_hull_meV_per_atom": 0, "magnetic_order": "none"}, "notes_on_the_results": {"notes": ["ε∞ is 10.55 and ε₀ is 26.8, and 1/ε∞ − 1/ε₀, as a mean over directions, is 0.0588. The longitudinal polar modes that screen most lie between 8 and 37 meV. One mean stands for them only roughly.", "Electrons, at Γ: the conductivity mass is 0.077, and α uses ⟨√m⟩² = 0.084. Summed over the polar modes, α is 0.45, and with a mean phonon of 23 meV the length √(ħ/2mω) is 44.5 Å. The polaron is bound by 10.3 meV, and its mass is 0.083. By direction and band, the masses run from about 0.057 to 0.23 or more, so one mass stands for them only roughly.", "Holes, at Γ: the conductivity mass is 0.43, and α uses ⟨√m⟩² = 0.38, over 2 bands. Summed over the polar modes, α is 0.95, and with a mean phonon of 23 meV the length √(ħ/2mω) is 21.0 Å. The polaron is bound by 21.9 meV, and its mass is 0.52. With the band's anisotropy, the coupling is taken to add to the polaron's mass as α = 1.10 would in a round band. By direction and band, the masses run from about 0.053 to 1.6 or more, so one mass stands for them only roughly.", "With so narrow a calculated gap, ε∞ and a light band's mass can be far off, and the polarons' values with them.", "The remaining notes are on the crystal's structure and ground state.", "In r²SCAN, a gap as narrow as this crystal's is often half the real one, or less."]}, "run_times": {"this_property": ["r²SCAN DFPT Γ-point phonons, permittivity and Born charges with their ground state (8 atoms, 242 k-points, further k-points of its own for the field's response): 1.8 min on 16 vCPUs (AMD EPYC).", "r²SCAN single point with band energies (8 atoms, 121 k-points, bands at 56 k-points): 7 s on 4 vCPUs (AMD EPYC).", "Together these used 30 vCPU-minutes."]}}